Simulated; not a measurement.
{"formula": "Pd9AuIn2", "space_group": "P4/mmm", "property": "Bader charges", "method": {"name": "r²SCAN, with Bader's analysis of the density", "program": "our DFT code", "known_error": "In our tests on over 100 crystals, our DFT code's and VASP's mean charges of an element differed by 0.01 e in the median, and by about 0.3 e at most, in perchlorates, where our DFT code's match a calculation with all the electrons."}, "notes": ["Sites are numbered by element in the order of the structure's list, and are given only where an element's atoms differ by 0.05 e or more.", "A Bader charge is not an oxidation state: in a salt it's usually smaller, and in an alloy it also counts how the atoms share the space.", "Our own script averages the atoms' charges, and gives any maximum of the density on a bond between two like atoms of a non-metal or metalloid to those atoms.", "Electrons between the atoms, as in an electride, count as an atom's unless the density has a maximum there.", "The values leave out spin–orbit coupling."], "structure": {"cell": {"a": 4.009, "c": 11.806}, "sites": [["Pd", "1a", 0, 0, 0], ["Pd", "2e", 0, 0.5, 0.5], ["Pd", "2g", 0, 0, 0.3324], ["Pd", "4i", 0, 0.5, 0.1663], ["Au", "1c", 0.5, 0.5, 0], ["In", "2h", 0.5, 0.5, 0.3323]], "relaxed_in": "r²SCAN", "starting_structure": "a calculated one from the Alexandria database"}, "values": {"mean_charges_e": {"Pd": -0.17, "Au": -0.16, "In": 0.86}, "charges_of_unlike_sites_e": {"Pd1": 0.01, "Pd2": -0.28, "Pd3": -0.26, "Pd4": -0.12}, "mean_basin_volumes_Å3": {"Pd": 15.9, "Au": 17.4, "In": 14.4}}, "ground_state": {"method": "r²SCAN", "program": "our DFT code", "energy_above_hull_meV_per_atom": 21, "magnetic_order": "none"}, "run_times": {"this_property": ["Our DFT code, r²SCAN single point with Bader charges (12 atoms, 432 k-points): 72 s on 4 vCPUs (Intel Xeon)."]}}